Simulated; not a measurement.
{"material": "amorphous Ga₉₅Mg₅ oxide", "nominal_atomic_percent": {"Ga": 38.38, "Mg": 2.02, "O": 59.6}, "how_its_cells_were_made": "The learned potential PET-MAD-S 1.6 cooled 6 melts of about 99 atoms (starting temperature 2700 to 3200 K) at 60 to 210 K/ps, with its pressure corrected to DFT's, to 45% of their starting temperature, and then to 300 K in a few ps. VASP, in r²SCAN+rVV10 without spin, then relaxed each glass's atoms and volume at 0 K. Springs kept the hot anions from pairing. So fast a quench leaves more disorder than a real glass has, and the composition may really crystallise or unmix.", "cell": "Number 6 of 6. One cell's values scatter about the glass's.", "atoms_in_the_cell": {"Ga": 38, "Mg": 2, "O": 59}, "structure": {"method": "A learned potential's quench, last relaxed in r²SCAN+rVV10 by our DFT code.", "cubic_cell_side_angstrom": 10.524, "positions_angstrom": {"Ga": [[0.63, 3.09, 7.07], [4.29, 1.43, 4.6], [8.86, 6.93, 0.83], [3.75, 9.65, 6.31], [6.32, 10.12, 1.28], [4.12, 5.71, 3.02], [7.26, 7.45, 7.81], [8.95, 4.86, 7.06], [0.73, 7.98, 6.95], [7.21, 1.31, 3.45], [6.14, 7.47, 1.97], [6.86, 3.21, 10.22], [2.19, 5.18, 8.58], [6.84, 0.25, 8.61], [3.7, 4.21, 5.76], [10.17, 3.95, 10.23], [1.32, 8.88, 4.24], [4.13, 7.41, 8.37], [3.3, 8.14, 1.52], [0.78, 6.49, 2.05], [4.38, 3.17, 1.85], [5.28, 6.89, 5.45], [10.47, 0.91, 3.68], [1.23, 7.93, 9.74], [1.95, 2.31, 10.12], [9.32, 9.47, 9.16], [2.87, 0.59, 2.14], [6.54, 4.08, 4.48], [5.53, 5.69, 10.2], [3.93, 10.17, 9.76], [1.25, 5.59, 5.14], [6.19, 3.59, 7.6], [9.09, 1.4, 0.71], [8.97, 9.2, 2.87], [9.59, 3.8, 3.97], [3.64, 1.63, 7.79], [6.67, 9.72, 5.52], [1.92, 3.53, 2.97]], "Mg": [[1.16, 0.39, 6.88], [8.47, 1.77, 6.14]], "O": [[9.75, 7.53, 2.41], [4.56, 6.63, 1.19], [6.72, 4.71, 8.99], [0.73, 5.13, 3.37], [7.6, 8.74, 1.58], [4.48, 3.14, 7.12], [7.47, 10.02, 3.89], [3.9, 5.67, 8.9], [7.23, 0.43, 6.74], [10.41, 1.64, 6.2], [4.06, 7.75, 6.56], [3.1, 0.99, 6.06], [3.15, 5.72, 4.76], [0.19, 2.14, 0.09], [5.29, 3.82, 0.4], [7.68, 3.6, 6.49], [5.53, 5.06, 5.83], [8.07, 4.71, 3.79], [3.58, 1.5, 9.7], [2.53, 2.3, 1.49], [8.77, 1.95, 4.19], [5.0, 9.02, 1.98], [9.94, 8.14, 10.24], [4.5, 10.39, 7.88], [7.74, 9.07, 8.42], [2.82, 9.87, 0.81], [10.13, 9.65, 4.34], [0.36, 2.66, 3.24], [4.93, 10.08, 4.96], [9.96, 3.91, 8.31], [7.12, 6.3, 0.82], [3.11, 3.01, 4.43], [5.75, 10.19, 10.08], [8.56, 0.51, 9.7], [0.31, 9.41, 8.07], [7.1, 1.24, 1.62], [4.51, 1.34, 2.69], [10.27, 4.4, 5.7], [6.09, 2.19, 4.67], [6.48, 2.1, 8.77], [1.73, 1.94, 8.11], [5.43, 6.92, 3.65], [2.98, 8.61, 9.17], [0.5, 7.23, 5.33], [5.85, 7.26, 8.99], [1.61, 4.13, 9.9], [1.25, 6.77, 8.26], [1.8, 0.16, 3.55], [5.29, 4.24, 3.12], [1.91, 9.23, 6.04], [9.68, 0.26, 2.05], [6.71, 7.93, 6.06], [10.11, 5.53, 0.72], [8.79, 6.56, 7.51], [1.9, 7.11, 0.68], [2.03, 4.49, 6.8], [3.01, 4.65, 2.02], [2.21, 7.76, 3.06], [8.5, 3.19, 0.43]]}}, "density": {"method": "The volume that VASP's r²SCAN+rVV10 gave after the learned potential's quench.", "known_error": "It was 4% from the measured density (root mean square) in 45 oxide glasses and dense films.", "g_per_cm3": 5.19}, "thermal_conductivity": {"method": "Calculated by the harmonic theory of Allen and Feldman, in r²SCAN+rVV10 without spin, by our plane-wave PAW DFT code. That relaxed the cell's atoms again at its volume, to 0.003 eV/Å, and found its force constants by perturbation theory, at 500 eV and Γ. They were interpolated to 4×4×4 wavevectors, with the long-ranged forces of the Born charges. A mode's diffusivity sums its couplings to the others by the heat flux, and we gave that sum's delta function a Gaussian's standard deviation of 1.2 meV, which is four spacings of the lower half of the modes. The modes have Bose–Einstein statistics, and the structure is frozen at every temperature. Anharmonicity, the long free paths of sound waves, any electrons' heat and a film's interfaces are left out.", "known_error": "It usually reads low, and it failed its check on films. For about 55 bulk oxide glasses at room temperature, it gave a median 0.8 of the measured value, and 0.65 to 1.1 for eight in ten. About a quarter of those were measured as diffusivities, which we multiplied by our own heat capacities. For 19 oxide and nitride films the median was 0.8 too, but that range was 0.5 to 1.6, and it predicted the changes between one laboratory's films no better than assuming none. In–Zn and In–Ga–Zn oxides read 0.45 to 0.75, and no oxide of Hf or Zr could be checked. Other temperatures are nearly unchecked, and the cold values can be much lower still, as Si₃N₄'s was at 100 K.", "at_300_k_w_per_m_k": 0.891, "along_x_y_and_z_at_300_k_w_per_m_k": [0.924, 0.908, 0.841], "by_temperature_w_per_m_k": {"100 K": 0.462, "150 K": 0.632, "200 K": 0.75, "250 K": 0.832, "300 K": 0.891, "400 K": 0.963, "500 K": 1.0, "600 K": 1.03}}, "dielectric_response": {"method": "Perturbation theory in r²SCAN+rVV10 by our DFT code, on a shifted 2×2×2 mesh, with the ions' part from the harmonic modes at Γ. One soft mode can dominate that part in a cell.", "known_error": "These weren't themselves checked against measurements. In 356 oxide cells both constants were a median 2% above those of a method in VASP, whose static constant erred by about 25% against measured oxides. That one was 1.6 to 1.8 times too high for five of nine films with much La or Zr, and only 0.4 to 0.6 of the four highest measured constants, those of Nb₂O₅, SrTa₂O₆, LaLuO₃ and a bismuth borate.", "electronic_dielectric_constant": 3.57, "static_dielectric_constant": 10.6, "mean_born_charges_e": {"Ga": 2.95, "Mg": 2.02, "O": -1.97}}, "notes_on_the_results": {"remarks": ["1 of the 6 melts showed Bragg peaks at first, and ended amorphous only when cooled again, faster."]}, "run_times": ["r²SCAN+rVV10 relaxation, perturbation theory with a field and Allen–Feldman sums in our DFT code (99 atoms): 525 s on 16 vCPUs (AMD EPYC)."]}